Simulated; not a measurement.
{"formula": "RbK3Mo2O8", "space_group": "P-3m1", "property": "band gap", "method": {"name": "HSE06, without phonons or spin–orbit coupling, but for the values that name the coupling", "program": "dft"}, "values": {"band_gap_eV": 6.02, "gap_type": "direct", "valence_top_at": "Γ", "conduction_bottom_at": "Γ", "least_direct_gap_eV": 6.02, "band_gap_with_spin_orbit_eV": 6.01}, "structure": {"cell": {"a": 6.233, "c": 8.288}, "sites": [["Rb", "1a", 0, 0, 0], ["K", "1b", 0, 0, 0.5], ["K", "2d", "1/3", "2/3", 0.1809], ["Mo", "2d", "1/3", "2/3", 0.6917], ["O", "2d", "1/3", "2/3", 0.4799], ["O", "6i", 0.1799, 0.8201, 0.7676]], "relaxed_in": "r²SCAN", "starting_structure": "a calculated one from the Alexandria database"}, "ground_state": {"method": "r²SCAN", "program": "dft", "energy_above_hull_meV_per_atom": 53, "band_gap_eV": 5.02, "magnetic_order": "none"}, "notes_on_the_results": {"notes": ["The valence bands are as high at M, to within 0.01 eV.", "The gap with spin–orbit coupling is HSE06's, less the 0.01 eV that the coupling takes from the gap in r²SCAN on this structure."], "on_the_method": {"known_error": "In our tests on 35 oxides of early transition metals to which it gave over 4 eV, HSE06's gap was always wider than the measured one, mostly an edge of absorption, by 1.0 eV on average."}}, "run_times": {"this_property": ["HSE06 single point with band energies (14 atoms, 18 k-points, bands at 3 k-points): 18 s on 16 vCPUs (Intel Xeon).", "r²SCAN+SOC single point with band energies (14 atoms, 36 k-points, with a search for the band edges over many further k-points): 22 s on 16 vCPUs (Intel Xeon).", "Together these used 11 vCPU-minutes.", "Of these, the runs added for a study of the band edges with spin–orbit coupling (methods run: r²SCAN+SOC) used 5.9 vCPU-minutes.", "A calculation may also rest on runs that weren't added for it."]}}